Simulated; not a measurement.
{"series": "Selective deposition: each precursor, with no inhibitor, on two surfaces. The first is bare Mo(110), and the second is amorphous InGaZnO₄ with 6.9 OH per nm²", "what_changes": "the precursor", "about": "These values are gathered from the members' own records, and the series may have further members that aren't given here. A pair of members is compared in the methods that have both. The methods disagree on it if two put it in opposite orders, each by more than any stated margin, and it's otherwise too close to tell if one is within that margin. Signs are counted likewise. A percentage is null where the mean size is within the margin. Agreement between methods doesn't show that they're right.", "quantities": [{"quantity": "log₁₀ of the precursor's uptake on the first surface over that on the second, at 250 °C", "methods_and_checks": ["Plane-wave PAW DFT, on periodic slabs. Learned potentials quenched any glass and proposed the poses and paths, and r²SCAN+rVV10 refined the lowest, so it gives the structures, bond lengths and charges. The other functionals' energies are single points on those structures, with hybrids only where the slab has a gap. A lower pose or path may exist, and only a few sorts of first reaction were searched. Rates are by transition-state theory, with the precursor at 10 Pa, and some vibrations only estimated. They can't exceed the collisions, so methods that reach that limit agree whatever their barriers. The precursor's uptake is how often an empty site gains it for at least a second. Where the bound molecule stays that long, every collision is assumed to count, less any that a calculated saddle before that state turns back. Otherwise it's the collisions times the chance of its likeliest reaction that leaves its central atom there. It has a range where a product can fall back or carry that atom off, or where the whole molecule, if it ignored its neighbours, would fill most sites but leaves within a second, as the further step that uses that state up takes a second or no time. Where r²SCAN+rVV10 has a by-product leave within that second, its calculated exit is the further step, and gives no range. A method that gives a member such a range has no value for it, so the tallies leave it out, and can overstate the agreement. An H that splits off on a metal is assumed not to return. rev-vdW-DF2 and optB88-vdW are close kin, so their agreement shows little. A star marks what is bound to the surface, and ·H a molecule or ligand that has taken up a hydrogen. This method's transition states missed our check against measurements: r²SCAN+rVV10 put 18 of 19, mostly of small molecules on silicon and metals, lower against the gas than experiments do, and was off by 0.38 eV on average (76% of their mean size, or 3.7 decades in a rate at 250 °C), and rev-vdW-DF2 by 0.30 eV (59%). A second check judged r²SCAN+rVV10's mean errors by pass marks that we fixed beforehand. Its measurements are mostly of small molecules, and its desorptions mostly of weakly bound ones, near 200 K. The 55 free-energy barriers to desorption from metals were 22% off, mostly too high, which passes, but is no better than guessing one value for all (rev-vdW-DF2 was 30% off, mostly too low, and misses). Without Au and Ag r²SCAN+rVV10's error is 32%, which would miss. The 31 on bare oxides and graphite were 18% off, which passes (rev-vdW-DF2 was 29% off, and misses). The 20 prefactors of desorption were 1.5 decades off, mostly too high, which only just passes, but is no better than guessing one value for all. The 16 free-energy barriers to a first reaction on metals were 26% off, mostly too low, which misses (rev-vdW-DF2 was 26% off, mostly too low, and misses). The 14 free-energy barriers to a layer's decomposition on metals were 51% off, mostly too high, which misses, and is no better than guessing one value for all (rev-vdW-DF2 was 50% off, and misses). The worst was four times too high, in a perfect layer that left its fragments no free site, and 3 more layers gave no value. The 10 chances that a precursor reacts at a collision were 4.2 decades off, too high in 8, which misses, and is no better than guessing one value for all (rev-vdW-DF2 was 4.0 decades off, too high in 8, and misses). About half of those references are our estimates from the dose that saturates a face, whereas the calculation is for its best site. The 12 chances that H₂ or CH₄ reacts at a collision with a metal were 1.6 decades off, too high in 12, which passes (rev-vdW-DF2 was 1.0 decades off, too high in 10, and passes). The 43 full layers' densities were 27% off, which misses. On metals the outcome was right for 42 of 43 molecules that react on heating, and 18 of 27 that leave whole, which misses. Another 5 of its slowest cases hadn't ended. No rate was checked for a precursor of Mo, Ru or Hf, on a native oxide, or for any precursor on a layer. Such calculations failed our test of whether they predict a measured selectivity. A kinetic rule, which we fixed beforehand, turned their energies into a call of growth on one surface, on the other, or with no selectivity. It was right for 22 of 50 published cases (44%), where always saying “no selectivity” is right for 25. Of the 25 selective cases it got 6 and had 3 backwards, and it called 9 of the other 25 selective. Where all the functionals agreed it was right for 19 of 38. On 24 further cases it got 11, as does that same guess. This tests the slabs, the energies and that rule together, and says nothing of any one energy's accuracy. The simpler comparisons of rates that are given here weren't tested themselves, and neither they nor the methods' agreement should be read as a forecast of whether or where a film grows. Each surface is one small, ideal patch, which is taken to stay as it is. A rate is that of the most reactive site that was found, however scarce, so a face with few such sites can seem as reactive as one with many. Steps, grain boundaries, dirt, later reactions, the precursor's decomposition in the gas and the growth of nuclei are left out, so a ratio of first steps' rates isn't a film's selectivity."], "members": [{"member": "Mo(CO)₆ [hexacarbonylmolybdenum]", "note": "By r²SCAN+rVV10, on Mo(110) the precursor binds by 5.4 eV and stays, and is assumed to be taken up at every collision, which is an upper limit, as any barrier on its way in is left out. On Mo(110) its bound state already has a bond far longer than in the gas, and so is partly reacted. On InGaZnO₄ the precursor is taken up by reacting (Mo(CO)₆ → Mo(CO)₅* + CO), at about 10^-4 s⁻¹. Its calculated uptake is at least tenfold faster on Mo(110) by all 3 methods. Its binding on Mo(110) has these doubts. The bound molecule has a bond far longer than in the gas (Mo–C, by 22%), so it's only loosely called whole.", "r²SCAN+rVV10": 7.9, "rev-vdW-DF2": 10.4, "optB88-vdW": 7.2}, {"member": "MoF₆ [molybdenum hexafluoride]", "note": "By r²SCAN+rVV10, on Mo(110) the precursor binds by 3.4 eV and stays, and is assumed to be taken up at every collision, which is an upper limit, as any barrier on its way in is left out. On InGaZnO₄ the precursor binds by 2.3 eV and stays, and is assumed to be taken up at every collision, which is an upper limit, as any barrier on its way in is left out. On InGaZnO₄ the face has to rearrange to reach its bound state. Its calculated uptake is within tenfold on the two by all 3 methods. It's over 1 s⁻¹ on both by all 3 methods. Its binding on InGaZnO₄ has these doubts. The face has rearranged under the bound molecule, in that 1 of its In–O, 1 of its Zn–O and 1 of its O–H bonds parted. The binding includes that, and no barrier to it was searched for. The search for poses also met a reacted state (MoF₆ → MoF₆(O)*, with what it took from the face in brackets) at about -2.6 eV in r²SCAN+rVV10, below the bound molecule and every product on the surface that is given. No path to it is given, so the molecule may be held more firmly than these values and rates suggest.", "r²SCAN+rVV10": 0.0, "rev-vdW-DF2": 0.0, "optB88-vdW": 0.0}, {"member": "MoOCl₄ [tetrachlorooxomolybdenum]", "note": "By r²SCAN+rVV10, on Mo(110) the precursor is taken up by reacting (MoOCl₄ → MoOCl₃* + Cl*), at about 10^4 s⁻¹. On Mo(110) DFT didn't search for a barrier on the way to that path's start, so the rate may be too high. On InGaZnO₄ the precursor binds by 2.6 eV and stays, and is assumed to be taken up at every collision, which is an upper limit, as any barrier on its way in is left out. On InGaZnO₄ its bound state already has a bond far longer than in the gas, and so is partly reacted. On InGaZnO₄ the face has to rearrange to reach its bound state. Its calculated uptake is within tenfold on the two by all 3 methods. It's over 1 s⁻¹ on both by all 3 methods. Its binding on Mo(110) has these doubts. No bound state of the whole molecule was found. The search for poses also met a reacted state (MoOCl₄ → MoOCl* + Cl* + Cl* + Cl*) at about -8.4 eV in r²SCAN+rVV10, below the bound molecule and every product on the surface that is given. No path to it is given, so the molecule may be held more firmly than these values and rates suggest. Its reaction on Mo(110) has these doubts. Its binding on InGaZnO₄ has these doubts. The face has rearranged under the bound molecule, in that 1 of its In–O, 1 of its Zn–O and 1 of its O–H bonds parted. The binding includes that, and no barrier to it was searched for. The bound molecule has a bond far longer than in the gas (Mo–Cl, by 26%), so it's only loosely called whole.", "r²SCAN+rVV10": 0.0, "rev-vdW-DF2": 0.0, "optB88-vdW": 0.0}, {"member": "MoO₂Cl₂ [dichlorodioxomolybdenum]", "note": "By r²SCAN+rVV10, on Mo(110) the precursor binds by 5.1 eV and stays, and is assumed to be taken up at every collision, which is an upper limit, as any barrier on its way in is left out. On Mo(110) its bound state already has a bond far longer than in the gas, and so is partly reacted. On InGaZnO₄ the precursor is taken up by reacting (MoO₂Cl₂ → MoO₂Cl* + Cl*), at about 10^4 s⁻¹. On InGaZnO₄ DFT didn't search for a barrier on the way to that path's start, so the rate may be too high. Its calculated uptake is within tenfold on the two by all 3 methods. It's over 1 s⁻¹ on both by all 3 methods. Its binding on Mo(110) has these doubts. The bound molecule has a bond far longer than in the gas (Mo–Cl, by 27%), so it's only loosely called whole. The single point of the bound molecule has a force of 0.18 eV/Å, where the run that made its structure had 0.02. That run had no spin, and the single point has moments. Its binding on InGaZnO₄ has these doubts. The bound molecule has a bond far longer than in the gas (Mo–Cl, by 22%), so it's only loosely called whole.", "r²SCAN+rVV10": 0.0, "rev-vdW-DF2": 0.2, "optB88-vdW": 0.0}]}, {"quantity": "the precursor's binding energy on the first clean surface less that on the second, in eV, which is negative where the first binds it more strongly"}]}